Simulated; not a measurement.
{"formula": "Ba5Si8O21", "space_group": "C2/c", "property": "band gap", "method": {"name": "HSE06, without phonons or spin–orbit coupling, but for the values that name the coupling", "program": "dft"}, "values": {"band_gap_eV": 6.3, "gap_type": "direct", "valence_top_at": "Γ", "conduction_bottom_at": "Γ", "least_direct_gap_eV": 6.3, "band_gap_with_spin_orbit_eV": 6.3}, "structure": {"cell": {"a": 32.902, "b": 4.706, "c": 13.919, "beta": 98.02}, "sites": [["Ba", "4a", 0, 0, 0], ["Ba", "8f", 0.1119, 0.4835, 0.4445], ["Ba", "8f", 0.2181, 0.02, 0.8836], ["Si", "8f", 0.0494, 0.0774, 0.777], ["Si", "8f", 0.0714, 0.4271, 0.1608], ["Si", "8f", 0.1651, 0.4393, 0.209], ["Si", "8f", 0.193, 0.0592, 0.6012], ["O", "4e", 0, 0.9452, 0.25], ["O", "8f", 0.0435, 0.5032, 0.0624], ["O", "8f", 0.0627, 0.4083, 0.7598], ["O", "8f", 0.0649, 0.0086, 0.3859], ["O", "8f", 0.0676, 0.0921, 0.1896], ["O", "8f", 0.1194, 0.4802, 0.1466], ["O", "8f", 0.1599, -0.0234, 0.0062], ["O", "8f", 0.1677, 0.5139, 0.3204], ["O", "8f", 0.18, 0.1109, 0.1971], ["O", "8f", 0.1957, 0.3882, 0.6458], ["O", "8f", 0.2388, -0.0089, 0.581]], "relaxed_in": "r²SCAN", "starting_structure": "a measured one from the Crystallography Open Database"}, "ground_state": {"method": "r²SCAN", "program": "dft", "energy_above_hull_meV_per_atom": 4, "band_gap_eV": 5.22, "magnetic_order": "none"}, "notes_on_the_results": {"notes": ["Spin–orbit coupling doesn't change the gap in r²SCAN on this structure, and so is taken not to change HSE06's."], "on_the_method": {"known_error": "In our tests on 19 crystals other than halides to which it gave over 6 eV, HSE06 missed the measured gap, mostly an edge of absorption, by 0.65 eV on average, and was usually too narrow."}}, "run_times": {"this_property": ["HSE06 single point (68 atoms, 10 k-points): 42 s on 32 vCPUs (AMD EPYC).", "r²SCAN+SOC single point with band energies (68 atoms, 10 k-points, with a search for the band edges over many further k-points): 80 s on 16 vCPUs (AMD EPYC).", "Together these used 44 vCPU-minutes.", "Of these, the runs added for a study of the band edges with spin–orbit coupling (methods run: r²SCAN+SOC) used 21 vCPU-minutes.", "A calculation may also rest on runs that weren't added for it."]}}